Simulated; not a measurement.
{"formula": "Cs3SnCl6", "space_group": "P2_1/c", "property": "relaxed structure and formation energy", "method": {"name": "r²SCAN+rVV10", "program": "dft"}, "notes": ["A learned potential took the relaxation's first steps, and DFT finished it. No distortion of lower symmetry was looked for, except any that an order of spins or orbitals brings, so the crystal may be unstable against one.", "The values with spin–orbit coupling rest on a further run, with no atom moved and the spins started along c. All the others leave it out.", "The hull is built from a list of measured and predicted phases of these elements, in the same method. Most of those were relaxed by a learned potential and then loosely by DFT, which in a few left the potential's cell as it was.", "A label such as Cs1 counts that element's sites, in the structure's order.", "The formation energy is relative to bcc Cs, grey Sn and Cl₂ molecules.", "Our list of phases has no other structure of this formula, so none was compared.", "Its gap is called direct or indirect in the zone of the magnetic cell, which is twice as large as the crystal's primitive cell and folds its bands.", "r²SCAN+rVV10 can choose the wrong magnetic order, or give one to a crystal that really has none."], "caution": "Some of these results are doubtful; see the notes after them.", "structure": {"cell": {"a": 7.616, "b": 8.48, "c": 13.768, "beta": 124.53}, "sites": [["Cs", "2a", 0, 0, 0], ["Cs", "4e", 0.2858, 0.0798, 0.7526], ["Sn", "2d", 0.5, 0, 0.5], ["Cl", "4e", 0.1802, 0.0352, 0.2808], ["Cl", "4e", 0.2535, 0.6574, 0.0417], ["Cl", "4e", 0.4051, 0.2315, 0.0559]], "relaxed_in": "r²SCAN+rVV10", "before_relaxation": {"source": "a calculated one from the Alexandria database", "space_group": "P2_1/c", "cell": {"a": 8.122, "b": 8.458, "c": 14.069, "beta": 124.57}, "sites": [["Cs", "2a", 0, 0, 0], ["Cs", "4e", 0.273, 0.0642, 0.751], ["Sn", "2d", 0.5, 0, 0.5], ["Cl", "4e", 0.1802, 0.0371, 0.2854], ["Cl", "4e", 0.2886, 0.6752, 0.0511], ["Cl", "4e", 0.3964, 0.2392, 0.0614]]}}, "values": {"formation_energy_eV_per_atom": -1.881, "energy_above_hull_meV_per_atom": 99, "cohesive_energy_eV_per_atom": 3.25, "band_gap_eV": 0.47, "gap_is_direct": false, "least_direct_gap_eV": 0.49, "density_g_per_cm3": 3.31, "volume_Å3_per_atom": 36.63, "magnetic_order": "antiferromagnetic", "kind_of_order_is_decided_in_this_method": true, "net_moment_μB_per_formula_unit": 0.0, "formation_energy_with_spin_orbit_eV_per_atom": -1.879, "band_gap_with_spin_orbit_eV": 0.47, "dimensions_of_bonding": 3, "is_polar": false, "nearest_neighbours_Å": {"Sn–Cl": 2.61, "Cs–Cl": 3.3}, "neighbours": {"Cs1": "6 Cl (2 at 3.30, 2 at 3.35 and 2 at 3.36 Å) [CsCl₆ octahedron, angles 84 to 96°]", "Cs2": "8 Cl at 3.43 to 3.95 Å [1 more Cl at 4.45 Å]", "Sn": "6 Cl (2 at 2.61, 2 at 2.62 and 2 at 2.63 Å) [SnCl₆ octahedron]", "Cl1": "1 Sn at 2.61 Å and 3 Cs (1 at 3.30, 1 at 3.44 and 1 at 3.45 Å)", "Cl2": "1 Sn at 2.62 Å and 4 Cs at 3.35 to 3.85 Å", "Cl3": "1 Sn at 2.63 Å and 4 Cs at 3.36 to 3.95 Å"}, "lowest_mixture_of_other_formulas": [{"formula": "Cs2SnCl6", "space_group": "Fm-3m", "share_of_atoms": 0.45, "formation_energy_eV_per_atom": -1.883, "structure_is_from": "the Materials Project"}, {"formula": "CsCl", "space_group": "Pm-3m", "share_of_atoms": 0.3, "formation_energy_eV_per_atom": -2.341, "structure_is_from": "the Materials Project"}, {"formula": "CsSnCl3", "space_group": "P2_1/c", "share_of_atoms": 0.25, "formation_energy_eV_per_atom": -1.724, "structure_is_from": "the Materials Project"}], "energy_above_that_mixture_meV_per_atom": 99}, "notes_on_the_results": {"notes": ["In r²SCAN+rVV10, a gap as narrow as this crystal's is often half the real one, or less.", "By the formula's charges, its Sn has a partly filled s shell, so in the real crystal those ions may split into two valences, and have no moments. In our tests the lowest forms of BaBiO₃, SrBiO₃ and BiO₂ had two Bi sites and no moments."], "on_the_method": {"known_error": "On compounds with a large volume per atom in our tests, it missed measured formation enthalpies by 0.06 eV per atom and volumes by 1.7% on average. Its competing phases and elements may have used any of our builds. Put on one zero, their energies agreed within 0.13 meV per atom in nine of ten, but about one magnetic run in fifty ended in another state."}}, "run_times": {"relaxation_and_ground_state": ["The learned potential PET-MAD, first guess at the structure, which DFT may not use (20 atoms): 11 s on 4 vCPUs (AMD EPYC).", "r²SCAN+rVV10 single point, 11 runs: from 8 s (20 atoms, 24 k-points, light settings) to 38 s (40 atoms, 12 k-points, spin-polarised, light settings) on 16 vCPUs (Intel Xeon), summing to 3.7 min.", "r²SCAN+rVV10 relaxation, 4 runs (spin-polarised): from 30 s (20 atoms, 60 k-points, 2 steps) to 59 s (20 atoms, 24 k-points, 7 steps) on 16 vCPUs (Intel Xeon), summing to 3.2 min.", "r²SCAN+rVV10 single point with band energies, 3 runs (40 atoms, spin-polarised): from 92 s (12 k-points, bands at 14 k-points) to 2.2 min (32 k-points, bands at 46 k-points) on 16 vCPUs (Intel Xeon), summing to 5.8 min.", "r²SCAN+rVV10+SOC single point with band energies (40 atoms, 12 k-points, bands at 14 k-points): 2.7 min on 16 vCPUs (Intel Xeon).", "Together these used 4.1 vCPU-hours."]}}